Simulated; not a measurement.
{"formula": "Hf2SbTe2", "space_group": "R-3m", "property": "Mössbauer parameters", "of": {"nucleus": "121Sb"}, "method": {"name": "r²SCAN+rVV10", "program": "dft", "known_error": "In our tests its isomer shifts missed 16 measured ones by 0.5 mm/s on average, and its quadrupole couplings missed 83 measured ones of various elements, three of them Sb's, by 10% in the median."}, "notes": ["The parameters are for atoms at rest. Velocities are for the γ ray of 37.13 keV. The coupling is eQVzz, for the ground level's tabulated quadrupole moment Q of −543 mb (Stone, IAEA, INDC(NDS)-0833, 2021).", "The isomer shift is against InSb, from the density at the nucleus by a straight line that is fitted to the measured shifts of 16 sites. In our tests that line put InSb itself at +0.47 mm/s, and not at zero. How well it ranks similar crystals hasn't been tested.", "Spin–orbit coupling is left out, which can move the gradients at and beside Hf, Sb and Te. In our tests it moved some heavy elements' by next to nothing, and Bi's in Bi₂Se₃ by over half."], "values": {"sites": {"Sb": {"isomer_shift_mm_per_s": 1.9, "quadrupole_coupling_mm_per_s": 1.23, "Vzz_1e21_V_per_m2": -2.8, "asymmetry": 0, "Vzz_axis": "along c"}}}, "structure": {"cell": {"a": 4.01, "c": 30.293}, "sites": [["Hf", "6c", 0, 0, 0.3897], ["Sb", "3a", 0, 0, 0], ["Te", "6c", 0, 0, 0.2203]], "relaxed_in": "r²SCAN+rVV10", "starting_structure": "a calculated one from the Alexandria database"}, "ground_state": {"method": "r²SCAN+rVV10", "program": "dft", "energy_above_hull_meV_per_atom": 68, "magnetic_order": "none"}, "notes_on_the_results": {"notes": ["By Löwdin's projections, Sb's valence shell holds 1.50 s and 3.86 p electrons, of which the p orbital along the axis of Vzz holds 1.30 electrons, and the two across it 1.28 each on average. These counts move charge from anions to cations, so they compare only between sites with like neighbours, and to about 0.03 electron. In our tests an imbalance of under 0.2 electron followed the gradient poorly. In a few test crystals an s electron was worth about −19 mm/s of shift, and a p electron +1."]}, "run_times": {"this_property": ["r²SCAN+rVV10 single point with electric field gradients, 2 runs (5 atoms): 16 s (1,728 k-points) and 19 s (3,200 k-points) on 16 vCPUs (Intel Xeon).", "r²SCAN+rVV10 single point (5 atoms, 722 k-points): 31 s on 4 vCPUs (Intel Xeon).", "Together these used 11 vCPU-minutes."]}}